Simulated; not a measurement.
{"material": "amorphous Ca₀.₉Sc₀.₁O₁.₀₅ on 4H-SiC", "family": "amorphous insulators on GaN and silicon carbide", "design": {"channel": "4H-SiC", "host": "Ca", "guest": "Sc", "share": 0.1, "nitrogen": 0}, "what": "one periodic stack of amorphous Ca₀.₉Sc₀.₁O₁.₀₅ and 4H-SiC(0001), with two interfaces", "formula": "Ca50Sc6C120H24O71Si120", "method": "Quenched from the melt with the learned potential PET-MAD, and partly relaxed in r²SCAN with the channel's inner planes held. The barriers use this stack's line-up, HSE06 edges for the channel, and dielectric-dependent PBE0 edges for the vibrating glass. The channel is two mirrored halves, whose backs are capped with hydrogen and face each other across a gap.", "check_against_measurements": {"summary": "Barriers for holes were compared with 18 photoemission values from three groups, mostly of simple oxides on GaN. A change of insulator within one group's values was 0.63 eV off, against 1.03 eV for predicting no change, but among the metal oxides alone it was hardly better than predicting no change. Barriers for electrons failed the same check (1.6 eV off, no better than no change), and oxynitrides, the interface's own dipole and the other properties are unchecked.", "properties": {"barrier for holes": {"bar": "missed, with an error in a change of 0.63 eV, where 0.5 was allowed and predicting no change gives 1.03", "least_change_taken_as_resolved": "0.65 eV"}}, "failed": {"barrier for electrons": "an error in a change of 1.63 eV, against a bar of 0.50 and 1.60 for predicting no change"}}, "known_limit": "Against 12 measured cases on GaN and SiC, ten of this method's conduction edges were within about 0.8 eV, as often high as low. MgO's was about 3 eV too low, and that of an oxide of Al and Ti 1.5 eV too high. So a change in the barrier for electrons between insulators was no better than predicting none.", "caveats": ["By our own rule, a cell is partly crystallised if its cations' strongest Bragg peak is over half a perfect crystal's. Glassy ones have 0.15 to 0.4 of it, and some lie between.", "The hybrid's gaps of these glasses can miss those of real films by about 2 eV either way. Silica's is 9.9 eV against a measured 8.9 (Afanas'ev and Stesmans, 2000), and MgO's barriers on GaN are 2.3 eV for holes and 0.1 for electrons, against a measured 1.2 and 2.8 (Supardan and colleagues, 2019)."], "quench_ps": 13.8, "partly_crystallised": false, "strongest_bragg_peak_of_the_cations": 0.287, "barriers_ev": {"electrons": null, "holes": null}, "r2scan_gap_at_one_k_point_ev": 0.039, "largest_force_left_ev_angstrom": 0.957, "structure_from_learned_potential": {"lattice_angstrom": [[9.228, 5.328, 0.0], [-9.228, 5.328, 0.0], [0.0, 0.0, 60.936]], "sites_fractional": [["Si", 0.9984, 0.5061, 0.451], ["Si", 0.1727, 0.8355, 0.4499], ["Si", 0.9969, 0.9979, 0.4509], ["Si", 0.166, 0.3332, 0.4501], ["Si", 0.3322, 0.6633, 0.4503], ["Si", 0.3298, 0.1684, 0.4506], ["Si", 0.5032, 0.501, 0.4505], ["Si", 0.6652, 0.8373, 0.4501], ["Si", 0.5024, 0.0047, 0.4499], ["Si", 0.6657, 0.3322, 0.4503], ["Si", 0.8317, 0.6657, 0.4501], ["Si", 0.8369, 0.172, 0.4499], ["C", 0.1674, 0.6668, 0.4396], ["C", 0.3353, 0.0042, 0.4395], ["C", 0.163, 0.1655, 0.4397], ["C", 0.3346, 0.4987, 0.4397], ["C", 0.4974, 0.8339, 0.4397], ["C", 0.4992, 0.3332, 0.4398], ["C", 0.6671, 0.6699, 0.4397], ["C", 0.8335, 0.002, 0.4397], ["C", 0.6687, 0.1683, 0.4393], ["C", 0.8313, 0.5, 0.4395], ["C", 0.0013, 0.8329, 0.4401], ["C", 0.0023, 0.3393, 0.4398], ["Si", 0.1666, 0.6663, 0.4087], ["Si", 0.3337, 0.001, 0.4087], ["Si", 0.1658, 0.1663, 0.4088], ["Si", 0.3335, 0.4996, 0.4088], ["Si", 0.4993, 0.8333, 0.4087], ["Si", 0.4997, 0.3332, 0.4088], ["Si", 0.6666, 0.6672, 0.4087], ["Si", 0.8335, 0.0003, 0.4087], ["Si", 0.6669, 0.167, 0.4085], ["Si", 0.833, 0.4998, 0.4087], ["Si", 0.0002, 0.8333, 0.4089], ["Si", 0.0005, 0.3348, 0.4088], ["C", 0.1667, 0.5, 0.3982], ["C", 0.3333, 0.8333, 0.3982], ["C", 0.1667, 1.0, 0.3982], ["C", 0.3333, 0.3333, 0.3982], ["C", 0.5, 0.6667, 0.3982], ["C", 0.5, 0.1667, 0.3982], ["C", 0.6667, 0.5, 0.3982], ["C", 0.8333, 0.8333, 0.3982], ["C", 0.6667, 1.0, 0.3982], ["C", 0.8333, 0.3333, 0.3982], ["C", 0.0, 0.6667, 0.3982], ["C", 0.0, 0.1667, 0.3982], ["Si", 0.1667, 0.5, 0.3671], ["Si", 0.3333, 0.8333, 0.3671], ["Si", 0.1667, 1.0, 0.3671], ["Si", 0.3333, 0.3333, 0.3671], ["Si", 0.5, 0.6667, 0.3671], ["Si", 0.5, 0.1667, 0.3671], ["Si", 0.6667, 0.5, 0.3671], ["Si", 0.8333, 0.8333, 0.3671], ["Si", 0.6667, 1.0, 0.3671], ["Si", 0.8333, 0.3333, 0.3671], ["Si", 0.0, 0.6667, 0.3671], ["Si", 0.0, 0.1667, 0.3671], ["C", 0.1667, 0.6667, 0.3567], ["C", 0.3333, 0.0, 0.3567], ["C", 0.1667, 0.1667, 0.3567], ["C", 0.3333, 0.5, 0.3567], ["C", 0.5, 0.8333, 0.3567], ["C", 0.5, 0.3333, 0.3567], ["C", 0.6667, 0.6667, 0.3567], ["C", 0.8333, 0.0, 0.3567], ["C", 0.6667, 0.1667, 0.3567], ["C", 0.8333, 0.5, 0.3567], ["C", 0.0, 0.8333, 0.3567], ["C", 0.0, 0.3333, 0.3567], ["Si", 0.1667, 0.6667, 0.3258], ["Si", 0.3333, 0.0, 0.3258], ["Si", 0.1667, 0.1667, 0.3258], ["Si", 0.3333, 0.5, 0.3258], ["Si", 0.5, 0.8333, 0.3258], ["Si", 0.5, 0.3333, 0.3258], ["Si", 0.6667, 0.6667, 0.3258], ["Si", 0.8333, 0.0, 0.3258], ["Si", 0.6667, 0.1667, 0.3258], ["Si", 0.8333, 0.5, 0.3258], ["Si", 0.0, 0.8333, 0.3258], ["Si", 0.0, 0.3333, 0.3258], ["C", 1.0, 0.5, 0.3155], ["C", 0.1667, 0.8333, 0.3155], ["C", 0.0, 0.0, 0.3155], ["C", 0.1667, 0.3333, 0.3155], ["C", 0.3333, 0.6667, 0.3155], ["C", 0.3333, 0.1667, 0.3155], ["C", 0.5, 0.5, 0.3155], ["C", 0.6667, 0.8333, 0.3155], ["C", 0.5, 1.0, 0.3155], ["C", 0.6667, 0.3333, 0.3155], ["C", 0.8333, 0.6667, 0.3155], ["C", 0.8333, 0.1667, 0.3155], ["Si", 1.0, 0.5, 0.2844], ["Si", 0.1667, 0.8333, 0.2844], ["Si", 0.0, 0.0, 0.2844], ["Si", 0.1667, 0.3333, 0.2844], ["Si", 0.3333, 0.6667, 0.2844], ["Si", 0.3333, 0.1667, 0.2844], ["Si", 0.5, 0.5, 0.2844], ["Si", 0.6667, 0.8333, 0.2844], ["Si", 0.5, 1.0, 0.2844], ["Si", 0.6667, 0.3333, 0.2844], ["Si", 0.8333, 0.6667, 0.2844], ["Si", 0.8333, 0.1667, 0.2844], ["C", 0.1667, 0.6667, 0.2741], ["C", 0.3333, 0.0, 0.2741], ["C", 0.1667, 0.1667, 0.2741], ["C", 0.3333, 0.5, 0.2741], ["C", 0.5, 0.8333, 0.2741], ["C", 0.5, 0.3333, 0.2741], ["C", 0.6667, 0.6667, 0.2741], ["C", 0.8333, 0.0, 0.2741], ["C", 0.6667, 0.1667, 0.2741], ["C", 0.8333, 0.5, 0.2741], ["C", 0.0, 0.8333, 0.2741], ["C", 0.0, 0.3333, 0.2741], ["H", 0.1667, 0.6667, 0.2565], ["H", 0.3333, 0.0, 0.2565], ["H", 0.1667, 0.1667, 0.2565], ["H", 0.3333, 0.5, 0.2565], ["H", 0.5, 0.8333, 0.2565], ["H", 0.5, 0.3333, 0.2565], ["H", 0.6667, 0.6667, 0.2565], ["H", 0.8333, 0.0, 0.2565], ["H", 0.6667, 0.1667, 0.2565], ["H", 0.8333, 0.5, 0.2565], ["H", 0.0, 0.8333, 0.2565], ["H", 0.0, 0.3333, 0.2565], ["Si", 0.9978, 0.4957, 0.9997], ["Si", 0.1618, 0.8274, 0.9983], ["Si", 0.0036, 0.003, 0.9986], ["Si", 0.1677, 0.3376, 0.9991], ["Si", 0.3377, 0.6693, 0.9999], ["Si", 0.3339, 0.1626, 0.9982], ["Si", 0.5019, 0.5069, 0.9989], ["Si", 0.6692, 0.8347, 0.0009], ["Si", 0.5028, 0.0006, 0.0009], ["Si", 0.6674, 0.3349, 0.0063], ["Si", 0.8313, 0.6651, 0.9993], ["Si", 0.8368, 0.1673, 0.9999], ["C", 0.1654, 0.6635, 0.0097], ["C", 0.3325, 0.9974, 0.0097], ["C", 0.1711, 0.1697, 0.0094], ["C", 0.3353, 0.5017, 0.0105], ["C", 0.5026, 0.8355, 0.0111], ["C", 0.4992, 0.3347, 0.0094], ["C", 0.667, 0.667, 0.0106], ["C", 0.8359, 0.0022, 0.0104], ["C", 0.6696, 0.1684, 0.011], ["C", 0.8347, 0.5006, 0.0109], ["C", 0.9993, 0.8327, 0.0098], ["C", 0.9998, 0.3324, 0.0105], ["Si", 0.1666, 0.6661, 0.0408], ["Si", 0.3318, 0.9988, 0.0408], ["Si", 0.1673, 0.1668, 0.0405], ["Si", 0.3337, 0.5005, 0.041], ["Si", 0.4999, 0.8331, 0.0415], ["Si", 0.4984, 0.3336, 0.0414], ["Si", 0.6666, 0.6671, 0.0412], ["Si", 0.8346, 0.0005, 0.0411], ["Si", 0.6675, 0.1664, 0.0421], ["Si", 0.8346, 0.5012, 0.042], ["Si", 0.0, 0.8337, 0.0406], ["Si", 0.0007, 0.3331, 0.0412], ["C", 0.1667, 0.5, 0.0516], ["C", 0.3333, 0.8333, 0.0516], ["C", 0.1667, 1.0, 0.0516], ["C", 0.3333, 0.3333, 0.0516], ["C", 0.5, 0.6667, 0.0516], ["C", 0.5, 0.1667, 0.0516], ["C", 0.6667, 0.5, 0.0516], ["C", 0.8333, 0.8333, 0.0516], ["C", 0.6667, 1.0, 0.0516], ["C", 0.8333, 0.3333, 0.0516], ["C", 0.0, 0.6667, 0.0516], ["C", 0.0, 0.1667, 0.0516], ["Si", 0.1667, 0.5, 0.0826], ["Si", 0.3333, 0.8333, 0.0826], ["Si", 0.1667, 1.0, 0.0826], ["Si", 0.3333, 0.3333, 0.0826], ["Si", 0.5, 0.6667, 0.0826], ["Si", 0.5, 0.1667, 0.0826], ["Si", 0.6667, 0.5, 0.0826], ["Si", 0.8333, 0.8333, 0.0826], ["Si", 0.6667, 1.0, 0.0826], ["Si", 0.8333, 0.3333, 0.0826], ["Si", 0.0, 0.6667, 0.0826], ["Si", 0.0, 0.1667, 0.0826], ["C", 0.1667, 0.6667, 0.093], ["C", 0.3333, 0.0, 0.093], ["C", 0.1667, 0.1667, 0.093], ["C", 0.3333, 0.5, 0.093], ["C", 0.5, 0.8333, 0.093], ["C", 0.5, 0.3333, 0.093], ["C", 0.6667, 0.6667, 0.093], ["C", 0.8333, 0.0, 0.093], ["C", 0.6667, 0.1667, 0.093], ["C", 0.8333, 0.5, 0.093], ["C", 0.0, 0.8333, 0.093], ["C", 0.0, 0.3333, 0.093], ["Si", 0.1667, 0.6667, 0.124], ["Si", 0.3333, 0.0, 0.124], ["Si", 0.1667, 0.1667, 0.124], ["Si", 0.3333, 0.5, 0.124], ["Si", 0.5, 0.8333, 0.124], ["Si", 0.5, 0.3333, 0.124], ["Si", 0.6667, 0.6667, 0.124], ["Si", 0.8333, 0.0, 0.124], ["Si", 0.6667, 0.1667, 0.124], ["Si", 0.8333, 0.5, 0.124], ["Si", 0.0, 0.8333, 0.124], ["Si", 0.0, 0.3333, 0.124], ["C", 1.0, 0.5, 0.1342], ["C", 0.1667, 0.8333, 0.1342], ["C", 0.0, 0.0, 0.1342], ["C", 0.1667, 0.3333, 0.1342], ["C", 0.3333, 0.6667, 0.1342], ["C", 0.3333, 0.1667, 0.1342], ["C", 0.5, 0.5, 0.1342], ["C", 0.6667, 0.8333, 0.1342], ["C", 0.5, 1.0, 0.1342], ["C", 0.6667, 0.3333, 0.1342], ["C", 0.8333, 0.6667, 0.1342], ["C", 0.8333, 0.1667, 0.1342], ["Si", 1.0, 0.5, 0.1653], ["Si", 0.1667, 0.8333, 0.1653], ["Si", 0.0, 0.0, 0.1653], ["Si", 0.1667, 0.3333, 0.1653], ["Si", 0.3333, 0.6667, 0.1653], ["Si", 0.3333, 0.1667, 0.1653], ["Si", 0.5, 0.5, 0.1653], ["Si", 0.6667, 0.8333, 0.1653], ["Si", 0.5, 1.0, 0.1653], ["Si", 0.6667, 0.3333, 0.1653], ["Si", 0.8333, 0.6667, 0.1653], ["Si", 0.8333, 0.1667, 0.1653], ["C", 0.1667, 0.6667, 0.1756], ["C", 0.3333, 0.0, 0.1756], ["C", 0.1667, 0.1667, 0.1756], ["C", 0.3333, 0.5, 0.1756], ["C", 0.5, 0.8333, 0.1756], ["C", 0.5, 0.3333, 0.1756], ["C", 0.6667, 0.6667, 0.1756], ["C", 0.8333, 0.0, 0.1756], ["C", 0.6667, 0.1667, 0.1756], ["C", 0.8333, 0.5, 0.1756], ["C", 0.0, 0.8333, 0.1756], ["C", 0.0, 0.3333, 0.1756], ["H", 0.1667, 0.6667, 0.1932], ["H", 0.3333, 0.0, 0.1932], ["H", 0.1667, 0.1667, 0.1932], ["H", 0.3333, 0.5, 0.1932], ["H", 0.5, 0.8333, 0.1932], ["H", 0.5, 0.3333, 0.1932], ["H", 0.6667, 0.6667, 0.1932], ["H", 0.8333, 0.0, 0.1932], ["H", 0.6667, 0.1667, 0.1932], ["H", 0.8333, 0.5, 0.1932], ["H", 0.0, 0.8333, 0.1932], ["H", 0.0, 0.3333, 0.1932], ["O", 0.99, 0.517, 0.4778], ["O", 0.5118, 0.0077, 0.5241], ["O", 0.0414, 0.1395, 0.5671], ["O", 0.0755, 0.8035, 0.5671], ["O", 0.3554, 0.5228, 0.9338], ["Ca", 0.0184, 0.8201, 0.4962], ["O", 0.5002, 0.661, 0.5255], ["O", 0.5903, 0.3696, 0.5273], ["O", 0.7281, 0.1249, 0.5741], ["O", 0.2131, 0.2144, 0.76], ["O", 0.4142, 0.2535, 0.7049], ["Ca", 0.187, 0.1557, 0.6899], ["O", 0.1908, 0.8371, 0.4765], ["Sc", 0.8512, 0.3216, 0.9505], ["Ca", 0.954, 0.9039, 0.5446], ["O", 0.4965, 0.0176, 0.655], ["Ca", 0.6413, 0.218, 0.5448], ["Ca", 0.4596, 0.1852, 0.6718], ["Ca", 0.4082, 0.2423, 0.7422], ["O", 0.1649, 0.3545, 0.9729], ["Ca", 0.6284, 0.5796, 0.5458], ["Sc", 0.6612, 0.9871, 0.9532], ["O", 0.7861, 0.5808, 0.634], ["O", 0.355, 0.6808, 0.9736], ["O", 0.1965, 0.7034, 0.6622], ["O", 0.9717, 0.3627, 0.665], ["Sc", 0.7581, 0.1864, 0.66], ["O", 0.1578, 0.9814, 0.5224], ["Ca", 0.2931, 0.2666, 0.6332], ["Ca", 0.8497, 0.3572, 0.7559], ["O", 0.6329, 0.2895, 0.7445], ["O", 0.6974, 0.8348, 0.9326], ["Ca", 0.6193, 0.9167, 0.9062], ["Ca", 0.1747, 0.0342, 0.5888], ["O", 0.2238, 0.3924, 0.6876], ["Ca", 0.0308, 0.2039, 0.7414], ["Ca", 0.4341, 0.8461, 0.6795], ["O", 0.7276, 0.2019, 0.6247], ["O", 0.8478, 0.0426, 0.5281], ["Ca", 0.9806, 0.9737, 0.6371], ["O", 0.7095, 0.8116, 0.616], ["O", 0.6612, 0.3247, 0.4769], ["O", 0.9828, 0.1169, 0.7049], ["Ca", 0.7911, 0.4796, 0.5018], ["Ca", 0.8428, 0.0094, 0.5886], ["O", 0.8185, 0.6437, 0.9734], ["O", 0.9738, 0.476, 0.9733], ["O", 0.7771, 0.0637, 0.8797], ["Ca", 0.2642, 0.898, 0.6386], ["Ca", 0.1825, 0.3567, 0.592], ["Ca", 0.7676, 0.942, 0.6886], ["Ca", 0.3566, 0.8325, 0.4963], ["Ca", 0.1754, 0.5468, 0.95], ["Ca", 0.8841, 0.2482, 0.9018], ["O", 0.4683, 0.8639, 0.9363], ["Ca", 0.9317, 0.5685, 0.5519], ["O", 0.1649, 0.3308, 0.4771], ["O", 0.7476, 0.4676, 0.5787], ["O", 0.7345, 0.8001, 0.568], ["Ca", 0.9282, 0.553, 0.66], ["Sc", 0.5017, 0.6799, 0.9502], ["O", 0.7079, 0.3387, 0.6709], ["Ca", 0.218, 0.5119, 0.6541], ["O", 0.5488, 0.7156, 0.6753], ["O", 0.9911, 0.9876, 0.4776], ["O", 0.4049, 0.4836, 0.5731], ["Ca", 0.0032, 0.358, 0.4972], ["O", 0.0034, 0.0081, 0.9725], ["O", 0.5094, 0.0136, 0.4769], ["O", 0.9345, 0.2345, 0.7711], ["O", 0.6609, 0.8462, 0.4768], ["Ca", 0.8365, 0.0597, 0.8443], ["Ca", 0.8469, 0.3365, 0.5931], ["Ca", 0.4615, 0.4796, 0.6889], ["O", 0.4988, 0.5131, 0.9723], ["O", 0.8226, 0.1656, 0.9731], ["Ca", 0.484, 0.1843, 0.499], ["O", 0.4299, 0.216, 0.6114], ["Ca", 0.2947, 0.934, 0.5452], ["O", 0.1595, 0.8182, 0.972], ["Sc", 0.0153, 0.314, 0.6949], ["O", 0.0166, 0.1559, 0.826], ["Ca", 0.6736, 0.6927, 0.4974], ["O", 0.7311, 0.1454, 0.9297], ["O", 0.3491, 0.1631, 0.9716], ["O", 0.8468, 0.1835, 0.4764], ["O", 0.8179, 0.0287, 0.6557], ["O", 0.9356, 0.3522, 0.7218], ["O", 0.9874, 0.4111, 0.9279], ["Ca", 0.6012, 0.8834, 0.5464], ["Ca", 0.6179, 0.9428, 0.6321], ["Ca", 0.1977, 0.7257, 0.5895], ["O", 0.1516, 0.3487, 0.5251], ["Ca", 0.6906, 0.2695, 0.7097], ["O", 0.665, 0.0734, 0.6919], ["Ca", 0.3195, 0.3312, 0.9528], ["O", 0.4057, 0.1112, 0.5684], ["O", 0.2066, 0.0686, 0.6579], ["Ca", 0.8453, 0.6964, 0.6003], ["Ca", 0.8687, 0.8236, 0.9527], ["O", 0.3413, 0.504, 0.6231], ["O", 0.3758, 0.7704, 0.5643], ["Ca", 0.3459, 0.9635, 0.9534], ["O", 0.3295, 0.6522, 0.4772], ["Ca", 0.1457, 0.1497, 0.5005], ["Ca", 0.0859, 0.2106, 0.7919], ["Ca", 0.5164, 0.0663, 0.5954], ["Ca", 0.6992, 0.0267, 0.4983], ["O", 0.8453, 0.6805, 0.5258], ["Ca", 0.5921, 0.6218, 0.6419], ["O", 0.3197, 0.1705, 0.4773], ["O", 0.6696, 0.8363, 0.9742], ["Ca", 0.2956, 0.5505, 0.5485], ["O", 0.4058, 0.8495, 0.6116], ["O", 0.0778, 0.8539, 0.6145], ["O", 0.0808, 0.1475, 0.6125], ["O", 0.5134, 0.5066, 0.4772], ["O", 0.8805, 0.3575, 0.5314], ["O", 0.8261, 0.66, 0.4769], ["Ca", 0.6289, 0.3462, 0.6334], ["Sc", 0.9696, 0.2265, 0.5435], ["Ca", 0.4944, 0.3384, 0.5793], ["Ca", 0.4879, 0.6928, 0.5941], ["Ca", 0.3453, 0.4921, 0.4981], ["O", 0.4772, 0.3922, 0.657], ["O", 0.5286, 0.0174, 0.9746], ["O", 0.0725, 0.4783, 0.5783]]}, "structure_after_r2scan": {"lattice_angstrom": [[9.228, 5.328, 0.0], [-9.228, 5.328, 0.0], [0.0, 0.0, 60.936]], "sites_fractional": [["Si", 0.9982, 0.5046, 0.4508], ["Si", 0.1714, 0.8345, 0.4496], ["Si", 0.9968, 0.9976, 0.4506], ["Si", 0.1651, 0.3318, 0.4499], ["Si", 0.3317, 0.6631, 0.45], ["Si", 0.3295, 0.1676, 0.4502], ["Si", 0.5027, 0.4998, 0.4501], ["Si", 0.665, 0.8356, 0.4498], ["Si", 0.5015, 0.0027, 0.4495], ["Si", 0.6648, 0.3305, 0.4497], ["Si", 0.8309, 0.6645, 0.4497], ["Si", 0.8353, 0.1699, 0.4496], ["C", 0.1663, 0.6656, 0.4395], ["C", 0.3344, 0.0028, 0.4394], ["C", 0.1624, 0.1645, 0.4395], ["C", 0.3335, 0.4977, 0.4397], ["C", 0.497, 0.8323, 0.4396], ["C", 0.4983, 0.332, 0.4395], ["C", 0.6663, 0.6683, 0.4395], ["C", 0.8326, 0.0005, 0.4396], ["C", 0.6675, 0.1663, 0.439], ["C", 0.8307, 0.4986, 0.4394], ["C", 0.0002, 0.8318, 0.44], ["C", 0.0009, 0.3374, 0.4398], ["Si", 0.1667, 0.6663, 0.4087], ["Si", 0.3339, 0.001, 0.4086], ["Si", 0.166, 0.1663, 0.4087], ["Si", 0.3336, 0.4997, 0.4087], ["Si", 0.4995, 0.8333, 0.4086], ["Si", 0.4998, 0.3333, 0.4087], ["Si", 0.6668, 0.6672, 0.4086], ["Si", 0.8336, 0.0004, 0.4087], ["Si", 0.667, 0.1668, 0.4084], ["Si", 0.8333, 0.4999, 0.4086], ["Si", 0.0003, 0.8334, 0.4088], ["Si", 0.0006, 0.3348, 0.4088], ["C", 0.1667, 0.5, 0.3982], ["C", 0.3333, 0.8333, 0.3982], ["C", 0.1667, 1.0, 0.3982], ["C", 0.3333, 0.3333, 0.3982], ["C", 0.5, 0.6667, 0.3982], ["C", 0.5, 0.1667, 0.3982], ["C", 0.6667, 0.5, 0.3982], ["C", 0.8333, 0.8333, 0.3982], ["C", 0.6667, 1.0, 0.3982], ["C", 0.8333, 0.3333, 0.3982], ["C", 0.0, 0.6667, 0.3982], ["C", 0.0, 0.1667, 0.3982], ["Si", 0.1667, 0.5, 0.3671], ["Si", 0.3333, 0.8333, 0.3671], ["Si", 0.1667, 1.0, 0.3671], ["Si", 0.3333, 0.3333, 0.3671], ["Si", 0.5, 0.6667, 0.3671], ["Si", 0.5, 0.1667, 0.3671], ["Si", 0.6667, 0.5, 0.3671], ["Si", 0.8333, 0.8333, 0.3671], ["Si", 0.6667, 1.0, 0.3671], ["Si", 0.8333, 0.3333, 0.3671], ["Si", 0.0, 0.6667, 0.3671], ["Si", 0.0, 0.1667, 0.3671], ["C", 0.1667, 0.6667, 0.3567], ["C", 0.3333, 0.0, 0.3567], ["C", 0.1667, 0.1667, 0.3567], ["C", 0.3333, 0.5, 0.3567], ["C", 0.5, 0.8333, 0.3567], ["C", 0.5, 0.3333, 0.3567], ["C", 0.6667, 0.6667, 0.3567], ["C", 0.8333, 0.0, 0.3567], ["C", 0.6667, 0.1667, 0.3567], ["C", 0.8333, 0.5, 0.3567], ["C", 0.0, 0.8333, 0.3567], ["C", 0.0, 0.3333, 0.3567], ["Si", 0.1667, 0.6667, 0.3258], ["Si", 0.3333, 0.0, 0.3258], ["Si", 0.1667, 0.1667, 0.3258], ["Si", 0.3333, 0.5, 0.3258], ["Si", 0.5, 0.8333, 0.3258], ["Si", 0.5, 0.3333, 0.3258], ["Si", 0.6667, 0.6667, 0.3258], ["Si", 0.8333, 0.0, 0.3258], ["Si", 0.6667, 0.1667, 0.3258], ["Si", 0.8333, 0.5, 0.3258], ["Si", 0.0, 0.8333, 0.3258], ["Si", 0.0, 0.3333, 0.3258], ["C", 1.0, 0.5, 0.3155], ["C", 0.1667, 0.8333, 0.3155], ["C", 0.0, 0.0, 0.3155], ["C", 0.1667, 0.3333, 0.3155], ["C", 0.3333, 0.6667, 0.3155], ["C", 0.3333, 0.1667, 0.3155], ["C", 0.5, 0.5, 0.3155], ["C", 0.6667, 0.8333, 0.3155], ["C", 0.5, 1.0, 0.3155], ["C", 0.6667, 0.3333, 0.3155], ["C", 0.8333, 0.6667, 0.3155], ["C", 0.8333, 0.1667, 0.3155], ["Si", 1.0, 0.5, 0.2844], ["Si", 0.1667, 0.8333, 0.2844], ["Si", 0.0, 0.0, 0.2844], ["Si", 0.1667, 0.3333, 0.2844], ["Si", 0.3333, 0.6667, 0.2844], ["Si", 0.3333, 0.1667, 0.2844], ["Si", 0.5, 0.5, 0.2844], ["Si", 0.6667, 0.8333, 0.2844], ["Si", 0.5, 1.0, 0.2844], ["Si", 0.6667, 0.3333, 0.2844], ["Si", 0.8333, 0.6667, 0.2844], ["Si", 0.8333, 0.1667, 0.2844], ["C", 0.1667, 0.6667, 0.2741], ["C", 0.3333, 0.0, 0.2741], ["C", 0.1667, 0.1667, 0.2741], ["C", 0.3333, 0.5, 0.2741], ["C", 0.5, 0.8333, 0.2741], ["C", 0.5, 0.3333, 0.2741], ["C", 0.6667, 0.6667, 0.2741], ["C", 0.8333, 0.0, 0.2741], ["C", 0.6667, 0.1667, 0.2741], ["C", 0.8333, 0.5, 0.2741], ["C", 0.0, 0.8333, 0.2741], ["C", 0.0, 0.3333, 0.2741], ["H", 0.1667, 0.6667, 0.2565], ["H", 0.3333, 0.0, 0.2565], ["H", 0.1667, 0.1667, 0.2565], ["H", 0.3333, 0.5, 0.2565], ["H", 0.5, 0.8333, 0.2565], ["H", 0.5, 0.3333, 0.2565], ["H", 0.6667, 0.6667, 0.2565], ["H", 0.8333, 0.0, 0.2565], ["H", 0.6667, 0.1667, 0.2565], ["H", 0.8333, 0.5, 0.2565], ["H", 0.0, 0.8333, 0.2565], ["H", 0.0, 0.3333, 0.2565], ["Si", 0.9976, 0.4979, 0.9996], ["Si", 0.1635, 0.8288, 0.9977], ["Si", 0.0016, 0.0026, 0.9984], ["Si", 0.1575, 0.3329, 0.999], ["Si", 0.3365, 0.6698, 0.9998], ["Si", 0.3313, 0.1666, 0.9985], ["Si", 0.4991, 0.5038, 0.9991], ["Si", 0.6667, 0.8359, 0.0008], ["Si", 0.4985, 0.0004, 0.001], ["Si", 0.6659, 0.3344, 0.0059], ["Si", 0.8297, 0.6668, 0.9986], ["Si", 0.8296, 0.1642, 0.0012], ["C", 0.1654, 0.665, 0.0095], ["C", 0.3296, 0.9991, 0.0094], ["C", 0.167, 0.1697, 0.0094], ["C", 0.33, 0.4987, 0.0096], ["C", 0.5001, 0.8354, 0.011], ["C", 0.498, 0.3347, 0.0096], ["C", 0.6645, 0.667, 0.0102], ["C", 0.8342, 0.0006, 0.0106], ["C", 0.6645, 0.167, 0.0115], ["C", 0.8332, 0.5017, 0.0102], ["C", 0.9993, 0.8328, 0.0091], ["C", 0.995, 0.3322, 0.0107], ["Si", 0.1667, 0.6665, 0.0407], ["Si", 0.3312, 0.9989, 0.0407], ["Si", 0.1665, 0.1668, 0.0406], ["Si", 0.3326, 0.4998, 0.0408], ["Si", 0.4996, 0.8331, 0.0415], ["Si", 0.4988, 0.3336, 0.0416], ["Si", 0.6664, 0.6672, 0.041], ["Si", 0.8343, 0.9999, 0.0412], ["Si", 0.6664, 0.1663, 0.0423], ["Si", 0.8342, 0.5011, 0.0417], ["Si", 0.0002, 0.8337, 0.0404], ["Si", 1.0, 0.3332, 0.0414], ["C", 0.1667, 0.5, 0.0516], ["C", 0.3333, 0.8333, 0.0516], ["C", 0.1667, 1.0, 0.0516], ["C", 0.3333, 0.3333, 0.0516], ["C", 0.5, 0.6667, 0.0516], ["C", 0.5, 0.1667, 0.0516], ["C", 0.6667, 0.5, 0.0516], ["C", 0.8333, 0.8333, 0.0516], ["C", 0.6667, 1.0, 0.0516], ["C", 0.8333, 0.3333, 0.0516], ["C", 0.0, 0.6667, 0.0516], ["C", 0.0, 0.1667, 0.0516], ["Si", 0.1667, 0.5, 0.0826], ["Si", 0.3333, 0.8333, 0.0826], ["Si", 0.1667, 1.0, 0.0826], ["Si", 0.3333, 0.3333, 0.0826], ["Si", 0.5, 0.6667, 0.0826], ["Si", 0.5, 0.1667, 0.0826], ["Si", 0.6667, 0.5, 0.0826], ["Si", 0.8333, 0.8333, 0.0826], ["Si", 0.6667, 1.0, 0.0826], ["Si", 0.8333, 0.3333, 0.0826], ["Si", 0.0, 0.6667, 0.0826], ["Si", 0.0, 0.1667, 0.0826], ["C", 0.1667, 0.6667, 0.093], ["C", 0.3333, 0.0, 0.093], ["C", 0.1667, 0.1667, 0.093], ["C", 0.3333, 0.5, 0.093], ["C", 0.5, 0.8333, 0.093], ["C", 0.5, 0.3333, 0.093], ["C", 0.6667, 0.6667, 0.093], ["C", 0.8333, 0.0, 0.093], ["C", 0.6667, 0.1667, 0.093], ["C", 0.8333, 0.5, 0.093], ["C", 0.0, 0.8333, 0.093], ["C", 0.0, 0.3333, 0.093], ["Si", 0.1667, 0.6667, 0.124], ["Si", 0.3333, 0.0, 0.124], ["Si", 0.1667, 0.1667, 0.124], ["Si", 0.3333, 0.5, 0.124], ["Si", 0.5, 0.8333, 0.124], ["Si", 0.5, 0.3333, 0.124], ["Si", 0.6667, 0.6667, 0.124], ["Si", 0.8333, 0.0, 0.124], ["Si", 0.6667, 0.1667, 0.124], ["Si", 0.8333, 0.5, 0.124], ["Si", 0.0, 0.8333, 0.124], ["Si", 0.0, 0.3333, 0.124], ["C", 1.0, 0.5, 0.1342], ["C", 0.1667, 0.8333, 0.1342], ["C", 0.0, 0.0, 0.1342], ["C", 0.1667, 0.3333, 0.1342], ["C", 0.3333, 0.6667, 0.1342], ["C", 0.3333, 0.1667, 0.1342], ["C", 0.5, 0.5, 0.1342], ["C", 0.6667, 0.8333, 0.1342], ["C", 0.5, 1.0, 0.1342], ["C", 0.6667, 0.3333, 0.1342], ["C", 0.8333, 0.6667, 0.1342], ["C", 0.8333, 0.1667, 0.1342], ["Si", 1.0, 0.5, 0.1653], ["Si", 0.1667, 0.8333, 0.1653], ["Si", 0.0, 0.0, 0.1653], ["Si", 0.1667, 0.3333, 0.1653], ["Si", 0.3333, 0.6667, 0.1653], ["Si", 0.3333, 0.1667, 0.1653], ["Si", 0.5, 0.5, 0.1653], ["Si", 0.6667, 0.8333, 0.1653], ["Si", 0.5, 1.0, 0.1653], ["Si", 0.6667, 0.3333, 0.1653], ["Si", 0.8333, 0.6667, 0.1653], ["Si", 0.8333, 0.1667, 0.1653], ["C", 0.1667, 0.6667, 0.1756], ["C", 0.3333, 0.0, 0.1756], ["C", 0.1667, 0.1667, 0.1756], ["C", 0.3333, 0.5, 0.1756], ["C", 0.5, 0.8333, 0.1756], ["C", 0.5, 0.3333, 0.1756], ["C", 0.6667, 0.6667, 0.1756], ["C", 0.8333, 0.0, 0.1756], ["C", 0.6667, 0.1667, 0.1756], ["C", 0.8333, 0.5, 0.1756], ["C", 0.0, 0.8333, 0.1756], ["C", 0.0, 0.3333, 0.1756], ["H", 0.1667, 0.6667, 0.1932], ["H", 0.3333, 0.0, 0.1932], ["H", 0.1667, 0.1667, 0.1932], ["H", 0.3333, 0.5, 0.1932], ["H", 0.5, 0.8333, 0.1932], ["H", 0.5, 0.3333, 0.1932], ["H", 0.6667, 0.6667, 0.1932], ["H", 0.8333, 0.0, 0.1932], ["H", 0.6667, 0.1667, 0.1932], ["H", 0.8333, 0.5, 0.1932], ["H", 0.0, 0.8333, 0.1932], ["H", 0.0, 0.3333, 0.1932], ["O", 0.9899, 0.5127, 0.4777], ["O", 0.5069, 0.0008, 0.524], ["O", 0.0336, 0.1253, 0.5674], ["O", 0.0739, 0.7949, 0.5671], ["O", 0.3472, 0.5353, 0.9345], ["Ca", 0.0143, 0.8193, 0.4956], ["O", 0.4962, 0.6508, 0.5255], ["O", 0.5879, 0.3639, 0.5245], ["O", 0.734, 0.1215, 0.5712], ["O", 0.2245, 0.2463, 0.7549], ["O", 0.3797, 0.2436, 0.7042], ["Ca", 0.1574, 0.1418, 0.6889], ["O", 0.1868, 0.8363, 0.4762], ["Sc", 0.9417, 0.3141, 0.954], ["Ca", 0.9501, 0.8981, 0.5447], ["O", 0.4614, 0.9968, 0.6553], ["Ca", 0.6352, 0.2176, 0.5444], ["Ca", 0.4834, 0.1638, 0.6786], ["Ca", 0.4197, 0.2555, 0.74], ["O", 0.1315, 0.3331, 0.9722], ["Ca", 0.6189, 0.5558, 0.5453], ["Sc", 0.6543, 0.9977, 0.9531], ["O", 0.7564, 0.5146, 0.6275], ["O", 0.3569, 0.6819, 0.9732], ["O", 0.1709, 0.6952, 0.6602], ["O", 0.0073, 0.3775, 0.6527], ["Sc", 0.816, 0.2009, 0.648], ["O", 0.153, 0.9734, 0.5225], ["Ca", 0.2718, 0.2418, 0.6358], ["Ca", 0.8809, 0.4284, 0.7498], ["O", 0.6562, 0.3205, 0.7389], ["O", 0.6688, 0.8247, 0.9325], ["Ca", 0.6463, 0.9552, 0.9066], ["Ca", 0.1642, 0.0182, 0.5903], ["O", 0.2159, 0.3875, 0.6829], ["Ca", 0.0629, 0.2669, 0.7352], ["Ca", 0.3825, 0.8211, 0.6811], ["O", 0.7158, 0.1732, 0.6192], ["O", 0.8412, 0.0304, 0.5279], ["Ca", 0.9516, 0.9467, 0.637], ["O", 0.7025, 0.7885, 0.6177], ["O", 0.6591, 0.3198, 0.4762], ["O", 0.9511, 0.1449, 0.7001], ["Ca", 0.7897, 0.4752, 0.5002], ["Ca", 0.8364, 0.0058, 0.5896], ["O", 0.819, 0.655, 0.9726], ["O", 0.9864, 0.4865, 0.9729], ["O", 0.8045, 0.1081, 0.8786], ["Ca", 0.2451, 0.8991, 0.6386], ["Ca", 0.1751, 0.3382, 0.5915], ["Ca", 0.7334, 0.9533, 0.6899], ["Ca", 0.3503, 0.8311, 0.4959], ["Ca", 0.1822, 0.6238, 0.9492], ["Ca", 0.9018, 0.2879, 0.9031], ["O", 0.4898, 0.9531, 0.9311], ["Ca", 0.9277, 0.5647, 0.5498], ["O", 0.1627, 0.3281, 0.4769], ["O", 0.7334, 0.4555, 0.5739], ["O", 0.725, 0.7886, 0.5695], ["Ca", 0.93, 0.5473, 0.6533], ["Sc", 0.5027, 0.6664, 0.9525], ["O", 0.741, 0.2922, 0.6702], ["Ca", 0.2518, 0.5432, 0.6491], ["O", 0.4889, 0.6935, 0.6658], ["O", 0.9919, 0.9886, 0.4774], ["O", 0.4012, 0.4669, 0.5722], ["Ca", 0.9987, 0.3496, 0.4969], ["O", 0.0038, 0.0098, 0.9721], ["O", 0.5072, 0.0084, 0.4765], ["O", 0.9729, 0.3109, 0.7635], ["O", 0.6607, 0.8412, 0.4766], ["Ca", 0.8814, 0.098, 0.8462], ["Ca", 0.8356, 0.335, 0.5907], ["Ca", 0.4459, 0.4615, 0.6872], ["O", 0.4927, 0.5038, 0.9722], ["O", 0.8079, 0.1576, 0.9747], ["Ca", 0.4835, 0.1798, 0.498], ["O", 0.3918, 0.1683, 0.6128], ["Ca", 0.2943, 0.9341, 0.5452], ["O", 0.1723, 0.8196, 0.9709], ["Sc", 0.0167, 0.3441, 0.6873], ["O", 0.01, 0.1776, 0.8187], ["Ca", 0.6706, 0.6868, 0.4973], ["O", 0.8008, 0.1483, 0.9309], ["O", 0.3429, 0.1774, 0.9718], ["O", 0.8422, 0.1786, 0.4762], ["O", 0.7971, 0.015, 0.6557], ["O", 0.9636, 0.4003, 0.7155], ["O", 0.0203, 0.4414, 0.9282], ["Ca", 0.5999, 0.8752, 0.5455], ["Ca", 0.5712, 0.8823, 0.6379], ["Ca", 0.1918, 0.7077, 0.5887], ["O", 0.1435, 0.3389, 0.5254], ["Ca", 0.7166, 0.2387, 0.7106], ["O", 0.5675, 0.0077, 0.7001], ["Ca", 0.303, 0.3367, 0.9526], ["O", 0.4153, 0.1093, 0.5686], ["O", 0.1612, 0.0414, 0.658], ["Ca", 0.8311, 0.6804, 0.598], ["Ca", 0.8532, 0.8327, 0.9528], ["O", 0.3556, 0.4789, 0.621], ["O", 0.377, 0.7643, 0.5646], ["Ca", 0.3506, 0.0002, 0.9534], ["O", 0.3294, 0.6537, 0.4769], ["Ca", 0.1472, 0.148, 0.5003], ["Ca", 0.0917, 0.2488, 0.7866], ["Ca", 0.5117, 0.0306, 0.5935], ["Ca", 0.6945, 0.0197, 0.4976], ["O", 0.8423, 0.6748, 0.5256], ["Ca", 0.5812, 0.5794, 0.6389], ["O", 0.3187, 0.1695, 0.4769], ["O", 0.6667, 0.8414, 0.9739], ["Ca", 0.2944, 0.5375, 0.5479], ["O", 0.391, 0.8169, 0.6122], ["O", 0.05, 0.8309, 0.615], ["O", 0.062, 0.1308, 0.6134], ["O", 0.5119, 0.5044, 0.4769], ["O", 0.8774, 0.3512, 0.5311], ["O", 0.8246, 0.6579, 0.4766], ["Ca", 0.5918, 0.2803, 0.6348], ["Sc", 0.9562, 0.2134, 0.5439], ["Ca", 0.4864, 0.3241, 0.5832], ["Ca", 0.4924, 0.6796, 0.5926], ["Ca", 0.3432, 0.491, 0.4971], ["O", 0.4797, 0.3588, 0.6583], ["O", 0.5167, 0.0143, 0.9746], ["O", 0.0687, 0.4654, 0.5789]]}, "definitions": "The barrier for holes is the channel's valence edge less the insulator's, and that for electrons is the insulator's conduction edge less the channel's. By our own rule, the glass's valence edge passes over one filled level for every 20 anions, which in oxides usually puts it 0.2 to 0.7 eV under the highest, and with nitrogen can put it further. Its conduction edge passes over up to as many empty levels that are spread over fewer than ten atoms.", "notes_on_the_results": {"why_null": "Most of this design's stacks have no gap, so charge can cross their interfaces and pin the line-up. The mean barriers are left null, as are those of each stack with no gap."}, "run_times": ["r²SCAN and HSE06 on the channel's crystal (8 atoms): 8 s on 16 vCPUs (Intel Xeon).", "melt, quench and vibrations of the glass with PET-MAD, 6 runs (115 atoms): 2,684 to 2,909 s each on 4 vCPUs (AMD EPYC).", "r²SCAN relaxation of the glass in the DFT code, 6 runs (115 atoms): 146 to 559 s each on 16 vCPUs (AMD EPYC, Intel Xeon).", "levels of the glass in the DFT code, once with HSE06 and twice with dielectric-dependent PBE0, 6 runs (115 atoms): 338 to 557 s each on 16 vCPUs (AMD EPYC, Intel Xeon).", "melt and quench of the insulator on the channel with PET-MAD, 10 runs (295 atoms): 693 to 1,524 s each on 16 vCPUs (AMD EPYC, Intel Xeon).", "r²SCAN relaxation of the stack in the DFT code, 10 runs (391 atoms): 559 to 1,238 s each on 16 vCPUs (AMD EPYC, Intel Xeon)."]}